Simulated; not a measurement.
{"formula": "PdH", "space_group": "Fm-3m", "property": "the elastic constants, and the bulk, shear and Young's moduli", "method": {"name": "small strains, starting from the crystal as relaxed in rev-vdW-DF2", "program": "VASP 6.6.1", "run_in": "rev-vdW-DF2", "as_run": ["VASP strained the relaxed crystal, in rev-vdW-DF2."], "in_general": "The cell is strained slightly along each independent direction, its atoms are relaxed, and the elastic constants are read from the stresses, in the ground state's own method and magnetic order. The moduli are Hill's means for a dense polycrystal at 0 K. They say how a perfect crystal gives at first, and nothing of when it yields or breaks. Our DFT code, VASP or ABINIT gives the forces and stresses, and our own scripts fit the constants to them. Outside our DFT code they also relax the atoms, and they correct VASP's stress for its cutoff."}, "notes": ["VASP strained the relaxed crystal, in rev-vdW-DF2."], "structure": {"cell": {"a": 4.109}, "sites": [["Pd", "4a", 0, 0, 0], ["H", "4b", 0.5, 0.5, 0.5]], "relaxed_in": "rev-vdW-DF2", "starting_structure": "a measured one from the Crystallography Open Database"}, "values": {"bulk_modulus_in_GPa": 185, "shear_modulus_in_GPa": 39, "Young's_modulus_in_GPa": 109}, "notes_on_the_results": {"notes": ["Elastic constants in GPa (atoms relaxed under strains of about 2%): C₁₁ = 211, C₁₂ = 171, C₄₄ = 60.1.", "A polycrystal, by Hill's mean: bulk modulus 185 GPa, shear modulus 38.8 GPa, Young's modulus 109 GPa, Poisson's ratio 0.40."]}, "run_times": {"this_calculation": ["The learned potential PET-OMat, finite-difference Hessian to precondition DFT's relaxation, 2 runs (2 atoms): 1 s each on 4 vCPUs (Intel Xeon).", "VASP, rev-vdW-DF2 relaxation in a fixed cell for the elastic constants, 2 runs (2 atoms, 28×28×28 k-mesh, 1 step): 1.8 to 2.0 min each on 16 vCPUs.", "Together these used 61 vCPU-minutes."]}}